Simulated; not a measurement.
{"formula": "SrAl2S4", "space_group": "Fddd", "property": "point defect", "of": {"defect": "interstitial Al"}, "method": {"name": "r²SCAN supercell at one k-point, searched from several starting structures in PBEsol, corrected for its size, and set against HSE06's band edges", "program": "VASP 6.6.1, with our DFT code for the band edges and the permittivity, and pydefect 0.10.1 for the correction", "known_error": "This sort of defect wasn't checked systematically, but donors' levels deeper than 0.1 eV were 0.4 eV from measured ones on average, and anion vacancies' 0.6 eV; formation energies were 0.5 eV off for Schottky and Frenkel pairs, nearly all in halides, and a like calculation of neutral oxygen vacancies was 0.8 eV off."}, "notes": ["Charges from +3 to −3 were calculated, in a supercell of 56 atoms whose images lie 11.9 Å apart. There, at one mean-value k-point, away from Γ, VASP relaxed 16 defect structures with PBEsol, and then, with r²SCAN, the best at each charge that the defect held. A relaxation stops, often at its first step in the second functional, once it is predicted to gain under 4 meV more in the first or 8 meV in the second, and that gain is counted. One that runs out of steps may have up to 50 meV left. The size correction (after Kumagai and Oba) uses a static permittivity of 7.4 to 8.2 by axis.", "The remaining notes are on the crystal's structure and ground state.", "The gap in r²SCAN is typically 20 to 30% too narrow, by our tests."], "caution": "Some of these results are doubtful; see the notes after them.", "structure": {"origin_choice": 2, "cell": {"a": 12.174, "b": 20.55, "c": 21.04}, "sites": [["Sr", "8a", 0.125, 0.125, 0.125], ["Sr", "8b", 0.125, 0.125, 0.625], ["Sr", "16g", 0.125, 0.125, 0.3736], ["Al", "32h", 0.084, 0.303, 0.2499], ["Al", "32h", 0.1219, 0.2627, 0.7504], ["S", "32h", 0.0007, 0, 0.9189], ["S", "32h", 0.0009, 0.2503, 0.6693], ["S", "32h", 0.0097, 0.3459, 0.4992], ["S", "32h", 0.014, 0.0747, 0.7507]], "relaxed_in": "r²SCAN", "starting_structure": "a calculated one from the Materials Project"}, "values": {"host_band_gap_eV": 4.81, "stable_charges": [3, 2, 1, -1], "transition_levels": [{"charges": "+3/+2", "above_valence_band_eV": 1.62, "below_conduction_band_eV": 3.19}, {"charges": "+2/+1", "above_valence_band_eV": 1.7, "below_conduction_band_eV": 3.12}, {"charges": "+1/-1", "above_valence_band_eV": 3.28, "below_conduction_band_eV": 1.54}], "formation_energy_with_fermi_level_at_valence_band_top_eV": {"+3": -3.65, "+2": -2.03, "+1": -0.33, "0": 3.37, "-1": 6.22, "-2": 11.18, "-3": 16.76}, "formation_energy_with_fermi_level_in_mid_gap_eV": 2.07, "growth_for_these_energies": {"favours_the_defect": "most", "chemical_potentials_from_elements_at_0_K_eV": {"Al": 0.0}, "in_equilibrium_with": ["elemental Al"]}, "opposite_growth": {"chemical_potentials_from_elements_at_0_K_eV": {"Al": -3.49}, "in_equilibrium_with": ["elemental S", "solid SrS from the Materials Project"], "adds_to_formation_energy_eV": 3.49}, "unpaired_electrons": {"+3": 0, "+2": 1, "+1": 0, "-1": 0}, "capture_of_a_carrier": {"charge_before": -1, "captures": "hole", "zero_phonon_line_eV": 2.85, "relaxation_energy_eV": 0.78, "mean_phonon_energy_meV": null, "huang_rhys_factor": null, "classical_barrier_to_nonradiative_capture_eV": null, "emission_peak_if_radiative_eV": 2.08, "emission_width_at_300_K_eV": 0.5}}, "ground_state": {"method": "r²SCAN", "program": "our DFT code", "energy_above_hull_meV_per_atom": 0, "magnetic_order": "none"}, "notes_on_the_results": {"notes": ["Aligned by the mean electrostatic potential, HSE06's valence-band top lies 0.44 eV below r²SCAN's, and its conduction-band bottom 0.21 eV above r²SCAN's, whose gap is 4.16 eV with the supercell's settings. Unless it is said below, a deep level stays put while those edges move, so its depth changes by that edge's shift.", "The level (+1/−1) takes more than one electron at once (negative U), and there the charge 0 lies 0.42 eV higher.", "At a charge of +3, it has 4 S at 2.28 Å, and 2 S atoms have moved 0.8 to 0.9 Å towards it. At a charge of +2, with one unpaired electron and 48% of the atoms' spin on one Al, it has 4 S at 2.40 to 2.59 Å. At a charge of +1, it has 4 S at 2.59 to 2.94 Å. At a charge of −1, it has 2 S at 2.32 Å and 2 Al at 2.53 Å, and 2 S atoms have moved 1.0 to 1.1 Å off their sites.", "At a charge of −1 the defect can capture a hole from the valence-band top, which frees 2.85 eV. The atoms then rearrange, by 16.7 amu^½ Å in mass-weighted distance, and give 0.78 eV to phonons, so the emission peaks at 2.08 eV. Of that relaxation, 0.18 eV is the correction for the cell's size, mostly for the ions' polarisation beyond it. The motion and its forces are only those within the cell. An atom moves by 1.5 Å or more, so that distance is too long if a like site lies nearer. By the forces that set off that motion, the phonons' mean energy is 34 meV, and so the Huang–Rhys factor is 23. That makes the band 0.38 eV wide at half its height in the cold, and 0.50 eV at 300 K. The two states' parabolas cross 1.4 eV up, which is the classical barrier to capture without light. Any error in HSE06's gap passes into these energies. This capture is at the level (0/−1), 2.85 eV above the valence-band top and 1.96 eV below the conduction-band bottom. That isn't among the levels above, since the state at a charge of 0 misses being stable by 0.42 eV where it comes nearest. In that state, with one unpaired electron and 78% of the atoms' spin on one Al and two Sr, it has 8 S at 2.94 to 3.43 Å, 2 Sr at 3.15 Å and 4 Al at 3.22 to 3.44 Å. One pair of parabolas doesn't describe so long a move, so the phonons' energy, the Huang–Rhys factor and the barrier can't be trusted. The hole is taken from its band's edge, though by this method it first traps itself in this crystal, by 0.33 eV, which would lower the zero-phonon line by as much. In our tests in GaN, this method's emission peaks were 0.15 to 0.9 eV too low.", "With the Fermi level less than 1.22 eV above the valence-band top its energy is below zero, so it would form until it had pushed the Fermi level back.", "The size correction reaches 2.4 eV, so the energy at a charge of +3 is less sure. The charge +2 is stable by only 0.04 eV, which is within this method's error, so it may not be stable at all. Each charge's spin was chosen at a k-point that splits degenerate levels, and in PBEsol unless another came close there, so a higher one may be the true one. Only its likeliest places were calculated, so a lower one may have been missed. Only the nearest neighbours are listed, so longer bonds may be left out. HSE06 often makes so wide a gap too narrow, by a few tenths of an eV or, in the widest, by over 2 eV, so levels may lie further from one edge or both than is given, and one just inside the true gap may be missed. The edges' error also passes into the formation energies of charged states, and of those with a shallow or localised carrier."]}, "run_times": {"this_property": ["Our DFT code, r²SCAN single point (56 atoms, 2×2×2 k-mesh): 31 s on 4 vCPUs (AMD EPYC).", "Our DFT code, HSE06 single point with band energies (56 atoms, 4 k-points, bands at 1 k-point): 3.6 min on 32 vCPUs (AMD EPYC).", "Our DFT code, r²SCAN single point with band energies (56 atoms, 3×3×3 k-mesh, bands at 4 k-points): 23 s on 16 vCPUs (AMD EPYC).", "Our DFT code, r²SCAN DFPT Γ-point phonons, permittivity and Born charges with their ground state (56 atoms, 2×2×2 k-mesh, further k-points of its own for the field's response): 3.5 min on 16 vCPUs (AMD EPYC).", "pydefect, finite-size charge corrections, 21 runs: 2 to 3 s each on 4 vCPUs, summing to 46 s.", "Its runs, timed or not, include those on the perfect crystal, and any on an element, but not those behind its hull of competing phases."]}}